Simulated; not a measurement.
{"series": "Mn on Ga in β-Ga₂O₃", "what_changes": "the dopant's concentration, and with it the shape of its ordered array", "about": "These values are gathered from the members' own records, and the series may have further members that aren't given here. A pair of members is compared in the methods that have both. The methods disagree on it if two put it in opposite orders, each by more than any stated margin, and it's otherwise too close to tell if one is within that margin. Signs are counted likewise. A percentage is null where the mean size is within the margin. Agreement between methods doesn't show that they're right.", "quantities": [{"quantity": "free electrons for each dopant, with holes negative", "methods_and_checks": ["Plane-wave PAW calculations in VASP 6.6.1 (our patched build) of ordered supercells with the undoped lattice, on r²SCAN's structures (with rVV10 in a layered host), with no spin–orbit coupling. Our own script unfolds their bands onto the host's."], "members": [{"member": "1.67% of the Ga sites (6.3×10²⁰ cm⁻³)", "note": "It takes the site Ga 4i, beside 6 O. Another site or form lies close, and the other methods might prefer it. In r²SCAN, TASK and LAK it has a moment. In TASK a band edge isn't well defined. In r²SCAN and LAK other states lie between the host's edges, so the cell's own gap is narrower.", "r²SCAN": 0.0, "TASK": 0.0, "LAK": 0.0}, {"member": "4.17% of the Ga sites (1.6×10²¹ cm⁻³)", "note": "It takes the site Ga 4i, beside 6 O. Another site or form lies close, and the other methods might prefer it. In HSE06, r²SCAN, TASK and LAK it has a moment. In HSE06, r²SCAN, TASK and LAK other states lie between the host's edges, so the cell's own gap is narrower.", "HSE06": 0.0, "r²SCAN": 0.0, "TASK": 0.0, "LAK": 0.0}, {"member": "8.33% of the Ga sites (3.2×10²¹ cm⁻³)", "note": "It takes the site Ga 4i, beside 6 O. Another site or form lies close, and the other methods might prefer it. In HSE06, r²SCAN, TASK and LAK it has a moment. In HSE06, r²SCAN, TASK and LAK other states lie between the host's edges, so the cell's own gap is narrower.", "HSE06": 0.0, "r²SCAN": 0.0, "TASK": 0.0, "LAK": 0.0}], "agreement": {"margin": 0.15, "all methods": {"on_each_member's_sign": {"agree": 0, "disagree": 0, "too_close_to_tell": 3}, "on_each_pair's_order": {"agree": 0, "disagree": 0, "too_close_to_tell": 3}}, "TASK against r²SCAN": {"on_each_member's_sign": {"agree": 0, "disagree": 0, "too_close_to_tell": 3}, "on_each_pair's_order": {"agree": 0, "disagree": 0, "too_close_to_tell": 3}, "mean_difference": 0.0, "mean_absolute_difference_as_percent_of_the_mean_size": null, "mean_absolute_difference_in_changes_between_members_as_percent_of_their_mean_size": null}, "LAK against r²SCAN": {"on_each_member's_sign": {"agree": 0, "disagree": 0, "too_close_to_tell": 3}, "on_each_pair's_order": {"agree": 0, "disagree": 0, "too_close_to_tell": 3}, "mean_difference": 0.0, "mean_absolute_difference_as_percent_of_the_mean_size": null, "mean_absolute_difference_in_changes_between_members_as_percent_of_their_mean_size": null}, "HSE06 against r²SCAN": {"on_each_member's_sign": {"agree": 0, "disagree": 0, "too_close_to_tell": 2}, "on_each_pair's_order": {"agree": 0, "disagree": 0, "too_close_to_tell": 1}, "mean_difference": 0.0, "mean_absolute_difference_as_percent_of_the_mean_size": null, "mean_absolute_difference_in_changes_between_members_as_percent_of_their_mean_size": null}}}, {"quantity": "the gap between the cell's own filled and empty bands, at the undoped lattice, in eV", "methods_and_checks": ["Plane-wave PAW calculations in VASP 6.6.1 (our patched build) of ordered supercells with the undoped lattice, on r²SCAN's structures (with rVV10 in a layered host), with no spin–orbit coupling. Our own script unfolds their bands onto the host's. It's over the k-points that were run, and counts the dopant's own bands. It's negative where they overlap, and isn't given where the carriers are clearly free or a band is partly filled. "], "members": [{"member": "1.67% of the Ga sites (6.3×10²⁰ cm⁻³)", "note": "It takes the site Ga 4i, beside 6 O. Another site or form lies close, and the other methods might prefer it. In r²SCAN, TASK and LAK it has a moment. In TASK a band edge isn't well defined. In r²SCAN and LAK other states lie between the host's edges, so the cell's own gap is narrower.", "r²SCAN": 0.844, "TASK": 0.678, "LAK": 1.035}, {"member": "4.17% of the Ga sites (1.6×10²¹ cm⁻³)", "note": "It takes the site Ga 4i, beside 6 O. Another site or form lies close, and the other methods might prefer it. In HSE06, r²SCAN, TASK and LAK it has a moment. In HSE06, r²SCAN, TASK and LAK other states lie between the host's edges, so the cell's own gap is narrower.", "HSE06": 2.674, "r²SCAN": 0.732, "TASK": 0.585, "LAK": 0.927}, {"member": "8.33% of the Ga sites (3.2×10²¹ cm⁻³)", "note": "It takes the site Ga 4i, beside 6 O. Another site or form lies close, and the other methods might prefer it. In HSE06, r²SCAN, TASK and LAK it has a moment. In HSE06, r²SCAN, TASK and LAK other states lie between the host's edges, so the cell's own gap is narrower.", "HSE06": 2.413, "r²SCAN": 0.511, "TASK": 0.387, "LAK": 0.72}], "agreement": {"margin": 0.01, "all methods": {"on_each_member's_sign": {"agree": 3, "disagree": 0}, "on_each_pair's_order": {"agree": 3, "disagree": 0}}, "TASK against r²SCAN": {"on_each_member's_sign": {"agree": 3, "disagree": 0}, "on_each_pair's_order": {"agree": 3, "disagree": 0}, "mean_difference": -0.146, "mean_absolute_difference_as_percent_of_the_mean_size": 20.9, "mean_absolute_difference_in_changes_between_members_as_percent_of_their_mean_size": 12.6}, "LAK against r²SCAN": {"on_each_member's_sign": {"agree": 3, "disagree": 0}, "on_each_pair's_order": {"agree": 3, "disagree": 0}, "mean_difference": 0.198, "mean_absolute_difference_as_percent_of_the_mean_size": 28.5, "mean_absolute_difference_in_changes_between_members_as_percent_of_their_mean_size": 5.4}, "HSE06 against r²SCAN": {"on_each_member's_sign": {"agree": 2, "disagree": 0}, "on_each_pair's_order": {"agree": 1, "disagree": 0}, "mean_difference": 1.92, "mean_absolute_difference_as_percent_of_the_mean_size": 309.3, "mean_absolute_difference_in_changes_between_members_as_percent_of_their_mean_size": 18.1}}}, {"quantity": "the change in the gap between the host's band edges, at the undoped lattice, in eV", "methods_and_checks": ["Plane-wave PAW calculations in VASP 6.6.1 (our patched build) of ordered supercells with the undoped lattice, on r²SCAN's structures (with rVV10 in a layered host), with no spin–orbit coupling. Our own script unfolds their bands onto the host's. None of these functionals has the carriers' dynamical screening, which narrows a real doped crystal's gap, and only the hybrid has part of their exchange. The gap's narrowing by carriers missed our check: for Si in β-Ga₂O₃ and Zn in GaAs, HSE06 gave only about 12% of that inferred from measurements, and the meta-GGAs about 5%. For 11 isovalent dopants in tetrahedral hosts and In₂O₃, HSE06's change of gap, with the lattice free, always had the measured sign, and a median error of 0.02 eV, or 18% (15 to 34% in the meta-GGAs). It missed our check on the differences between one host's dopants. The array's shape matters. For 147 dopants in two shapes of cell, scaled to one concentration, r²SCAN's change of gap differed by a median of 0.012 eV (28% of it), and for one in ten by over 0.04 eV, or more than its own size. The edges are the host's own, at a point 0.70 Å⁻¹ from Γ and at Γ, and each is the mean of any states that the dopant splits, at one k-point of the cell. Its own states, a split-off one or another valley may lie further into the gap."], "members": [{"member": "1.67% of the Ga sites (6.3×10²⁰ cm⁻³)", "note": "It takes the site Ga 4i, beside 6 O. Another site or form lies close, and the other methods might prefer it. In r²SCAN, TASK and LAK it has a moment. In TASK a band edge isn't well defined. In r²SCAN and LAK other states lie between the host's edges, so the cell's own gap is narrower.", "r²SCAN": 0.041, "LAK": 0.04}, {"member": "4.17% of the Ga sites (1.6×10²¹ cm⁻³)", "note": "It takes the site Ga 4i, beside 6 O. Another site or form lies close, and the other methods might prefer it. In HSE06, r²SCAN, TASK and LAK it has a moment. In HSE06, r²SCAN, TASK and LAK other states lie between the host's edges, so the cell's own gap is narrower.", "HSE06": 0.105, "r²SCAN": 0.105, "TASK": 0.104, "LAK": 0.102}, {"member": "8.33% of the Ga sites (3.2×10²¹ cm⁻³)", "note": "It takes the site Ga 4i, beside 6 O. Another site or form lies close, and the other methods might prefer it. In HSE06, r²SCAN, TASK and LAK it has a moment. In HSE06, r²SCAN, TASK and LAK other states lie between the host's edges, so the cell's own gap is narrower.", "HSE06": 0.211, "r²SCAN": 0.202, "TASK": 0.199, "LAK": 0.2}], "agreement": {"margin": 0.01, "all methods": {"on_each_member's_sign": {"agree": 3, "disagree": 0}, "on_each_pair's_order": {"agree": 3, "disagree": 0}}, "LAK against r²SCAN": {"on_each_member's_sign": {"agree": 3, "disagree": 0}, "on_each_pair's_order": {"agree": 3, "disagree": 0}, "mean_difference": -0.002, "mean_absolute_difference_as_percent_of_the_mean_size": 1.7, "mean_absolute_difference_in_changes_between_members_as_percent_of_their_mean_size": 1.2}, "HSE06 against r²SCAN": {"on_each_member's_sign": {"agree": 2, "disagree": 0}, "on_each_pair's_order": {"agree": 1, "disagree": 0}, "mean_difference": 0.0045, "mean_absolute_difference_as_percent_of_the_mean_size": 2.9, "mean_absolute_difference_in_changes_between_members_as_percent_of_their_mean_size": 9.3}, "TASK against r²SCAN": {"on_each_member's_sign": {"agree": 2, "disagree": 0}, "on_each_pair's_order": {"agree": 1, "disagree": 0}, "mean_difference": -0.002, "mean_absolute_difference_as_percent_of_the_mean_size": 1.3, "mean_absolute_difference_in_changes_between_members_as_percent_of_their_mean_size": 2.1}}}, {"quantity": "the change in the gap once the lattice is free, in eV", "methods_and_checks": ["Plane-wave PAW calculations in VASP 6.6.1 (our patched build) of ordered supercells with the undoped lattice, on r²SCAN's structures (with rVV10 in a layered host), with no spin–orbit coupling. Our own script unfolds their bands onto the host's. None of these functionals has the carriers' dynamical screening, which narrows a real doped crystal's gap, and only the hybrid has part of their exchange. The gap's narrowing by carriers missed our check: for Si in β-Ga₂O₃ and Zn in GaAs, HSE06 gave only about 12% of that inferred from measurements, and the meta-GGAs about 5%. For 11 isovalent dopants in tetrahedral hosts and In₂O₃, HSE06's change of gap, with the lattice free, always had the measured sign, and a median error of 0.02 eV, or 18% (15 to 34% in the meta-GGAs). It missed our check on the differences between one host's dopants. The array's shape matters. For 147 dopants in two shapes of cell, scaled to one concentration, r²SCAN's change of gap differed by a median of 0.012 eV (28% of it), and for one in ten by over 0.04 eV, or more than its own size. The edges are the host's own, at a point 0.70 Å⁻¹ from Γ and at Γ, and each is the mean of any states that the dopant splits, at one k-point of the cell. Its own states, a split-off one or another valley may lie further into the gap. To that is added the undoped host's change of gap, in r²SCAN, under the strain that would free the doped cell."], "members": [{"member": "1.67% of the Ga sites (6.3×10²⁰ cm⁻³)", "note": "It takes the site Ga 4i, beside 6 O. Another site or form lies close, and the other methods might prefer it. In r²SCAN, TASK and LAK it has a moment. In TASK a band edge isn't well defined. In r²SCAN and LAK other states lie between the host's edges, so the cell's own gap is narrower.", "r²SCAN": 0.036, "LAK": 0.035}, {"member": "4.17% of the Ga sites (1.6×10²¹ cm⁻³)", "note": "It takes the site Ga 4i, beside 6 O. Another site or form lies close, and the other methods might prefer it. In HSE06, r²SCAN, TASK and LAK it has a moment. In HSE06, r²SCAN, TASK and LAK other states lie between the host's edges, so the cell's own gap is narrower.", "HSE06": 0.092, "r²SCAN": 0.092, "TASK": 0.091, "LAK": 0.089}, {"member": "8.33% of the Ga sites (3.2×10²¹ cm⁻³)", "note": "It takes the site Ga 4i, beside 6 O. Another site or form lies close, and the other methods might prefer it. In HSE06, r²SCAN, TASK and LAK it has a moment. In HSE06, r²SCAN, TASK and LAK other states lie between the host's edges, so the cell's own gap is narrower.", "HSE06": 0.185, "r²SCAN": 0.176, "TASK": 0.173, "LAK": 0.173}], "agreement": {"margin": 0.01, "all methods": {"on_each_member's_sign": {"agree": 3, "disagree": 0}, "on_each_pair's_order": {"agree": 3, "disagree": 0}}, "LAK against r²SCAN": {"on_each_member's_sign": {"agree": 3, "disagree": 0}, "on_each_pair's_order": {"agree": 3, "disagree": 0}, "mean_difference": -0.00233, "mean_absolute_difference_as_percent_of_the_mean_size": 2.3, "mean_absolute_difference_in_changes_between_members_as_percent_of_their_mean_size": 1.4}, "HSE06 against r²SCAN": {"on_each_member's_sign": {"agree": 2, "disagree": 0}, "on_each_pair's_order": {"agree": 1, "disagree": 0}, "mean_difference": 0.0045, "mean_absolute_difference_as_percent_of_the_mean_size": 3.4, "mean_absolute_difference_in_changes_between_members_as_percent_of_their_mean_size": 10.7}, "TASK against r²SCAN": {"on_each_member's_sign": {"agree": 2, "disagree": 0}, "on_each_pair's_order": {"agree": 1, "disagree": 0}, "mean_difference": -0.002, "mean_absolute_difference_as_percent_of_the_mean_size": 1.5, "mean_absolute_difference_in_changes_between_members_as_percent_of_their_mean_size": 2.4}}}, {"quantity": "the lattice's mean linear strain over the dopants' density, in Å³", "methods_and_checks": ["r²SCAN in VASP 6.6.1 (our patched build): the stress of an ordered supercell, relaxed at the undoped lattice, over the host's stiffness. Against measured lattices, for 17 dopants in Si, Ge, diamond, GaAs, GaSb and two oxides, the median error in the strain over the dopants' density was 0.25 Å³, or 9%, with every sign right, which passed our check. In those oxides, Nb's in SrTiO₃ was 1% too large, and Sn's in In₂O₃ 37% too small. It has no layered host."], "members": [{"member": "1.67% of the Ga sites (6.3×10²⁰ cm⁻³)", "note": "It takes the site Ga 4i, beside 6 O. Another site or form lies close, and the other methods might prefer it. In r²SCAN, TASK and LAK it has a moment. In TASK a band edge isn't well defined. In r²SCAN and LAK other states lie between the host's edges, so the cell's own gap is narrower.", "r²SCAN": 0.39}, {"member": "4.17% of the Ga sites (1.6×10²¹ cm⁻³)", "note": "It takes the site Ga 4i, beside 6 O. Another site or form lies close, and the other methods might prefer it. In HSE06, r²SCAN, TASK and LAK it has a moment. In HSE06, r²SCAN, TASK and LAK other states lie between the host's edges, so the cell's own gap is narrower.", "r²SCAN": 0.39}, {"member": "8.33% of the Ga sites (3.2×10²¹ cm⁻³)", "note": "It takes the site Ga 4i, beside 6 O. Another site or form lies close, and the other methods might prefer it. In HSE06, r²SCAN, TASK and LAK it has a moment. In HSE06, r²SCAN, TASK and LAK other states lie between the host's edges, so the cell's own gap is narrower.", "r²SCAN": 0.39}]}]}